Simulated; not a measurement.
{"material": "amorphous Al₀.₈Ti₀.₂O₁.₆ on Si₃Ge", "family": "amorphous insulators on silicon, germanium and other cubic channels", "design": {"channel": "Si3Ge", "host": "Al", "guest": "Ti", "share": 0.2, "nitrogen": 0}, "what": "one cell of amorphous Al₀.₈Ti₀.₂O₁.₆", "formula": "Al36Ti9O72", "method": "Quenched from the melt with the learned potential PET-MAD, which also gave the vibrations, and relaxed with its cell in r²SCAN (our DFT code). The gap with vibrations is from one snapshot, so its difference from the gap at rest is noisy. A gap is at Γ. It passes over one filled level for every 20 anions, and up to as many empty ones that are spread over fewer than ten atoms. Our DFT code is version 0.2.0, and VASP is version 6.6.1, in our patched build r10. PET-MAD gives forces in two ways, as the gradient of its energy and by a quicker direct prediction, which needn't agree with it. This cell was quenched with the gradient, and the glasses in the method's own check against measurements with the direct forces. The optical permittivity is from r²SCAN in VASP.", "check_against_measurements": {"summary": "This method failed its check, against internal photoemission from one group on 12 channels and photoemission from seven groups on silicon. Between channels, a change in the insulator's conduction edge over the channel's valence edge was 0.68 eV off (root mean square), where 0.5 was allowed and predicting no change gives 0.70. A change of insulator was 0.69 eV off for electrons, against 0.64, and 0.87 for holes, against 0.92. Without silica, both were about twice as far off as predicting no change. Against internal photoemission, the conduction edges of insulators other than silica lay 0.5 eV too low on silicon, on average, and 0.5 eV too high on germanium. Barriers for holes were 0.7 eV too high on average, and Al₂O₃'s and HfO₂'s on silicon 0.9 to 2.3 eV too high. Nine of the alloy channels weren't compared, SiGe among them. The channel's gap, which the barrier for electrons subtracts, is unchecked, as are the density, the permittivity and the bonds.", "properties": {}}, "caveats": ["By our own rule, a cell is partly crystallised if its cations' strongest Bragg peak is over half a perfect crystal's. Glassy ones have 0.15 to 0.4 of it, and some lie between.", "The hybrid's gaps of these glasses can miss those of real films by about 2 eV either way. Silica's is 9.9 eV against a measured 8.9 (Afanas'ev and Stesmans, 2000)."], "quench_ps": 14.7, "partly_crystallised": false, "density_g_cm3": 3.246, "optical_permittivity_zz": 3.275, "gap_ev": {"r2scan": 3.747, "hse06": 5.082, "dielectric_dependent_pbe0": 6.441, "dielectric_dependent_pbe0_with_vibrations": 6.337}, "cations": {"Al": {"anions_around": 4.694, "median_bond_angstrom": 1.815}, "Ti": {"anions_around": 5.556, "median_bond_angstrom": 1.952}}, "largest_force_left_ev_angstrom": 0.043, "structure_from_learned_potential": {"lattice_angstrom": [[10.953, 0.0, 0.0], [0.0, 10.953, 0.0], [0.0, 0.0, 10.953]], "sites_fractional": [["O", 0.0316, 0.038, 0.8008], ["O", 0.9944, 0.3056, 0.4174], ["O", 0.5536, 0.5819, 0.8021], ["O", 0.4647, 0.1314, 0.9834], ["Al", 0.2221, 0.89, 0.9268], ["Al", 0.5543, 0.7932, 0.5298], ["Al", 0.8251, 0.4894, 0.6798], ["Al", 0.749, 0.6008, 0.408], ["O", 0.9528, 0.1612, 0.5814], ["O", 0.0806, 0.9178, 0.007], ["O", 0.732, 0.1859, 0.4627], ["Al", 0.536, 0.5282, 0.9554], ["Ti", 0.6642, 0.9654, 0.7764], ["O", 0.4621, 0.8454, 0.4073], ["Al", 0.6388, 0.272, 0.8038], ["Al", 0.3078, 0.4564, 0.1406], ["Al", 0.5307, 0.745, 0.8154], ["O", 0.8425, 0.8314, 0.9943], ["O", 0.1765, 0.4099, 0.8356], ["Al", 0.8937, 0.1732, 0.4319], ["O", 0.5806, 0.1211, 0.7712], ["Al", 0.7452, 0.135, 0.033], ["O", 0.2335, 0.8101, 0.7892], ["Al", 0.4995, 0.4545, 0.7235], ["O", 0.2908, 0.6115, 0.2117], ["O", 0.879, 0.5978, 0.0602], ["Al", 0.1633, 0.8878, 0.474], ["Ti", 0.3503, 0.7011, 0.3431], ["O", 0.6961, 0.7391, 0.1665], ["O", 0.6807, 0.4925, 0.023], ["O", 0.0634, 0.6284, 0.9386], ["O", 0.8632, 0.576, 0.8163], ["O", 0.4769, 0.4025, 0.1689], ["Al", 0.0416, 0.3024, 0.5863], ["O", 0.388, 0.547, 0.0176], ["O", 0.713, 0.4962, 0.2733], ["O", 0.6755, 0.0055, 0.9636], ["O", 0.3649, 0.553, 0.4462], ["O", 0.4744, 0.7153, 0.2263], ["Al", 0.0922, 0.7864, 0.7131], ["Al", 0.2887, 0.0059, 0.2887], ["Al", 0.3606, 0.3871, 0.4216], ["O", 0.1378, 0.4611, 0.1074], ["Ti", 0.6702, 0.8406, 0.0225], ["O", 0.9675, 0.4152, 0.6762], ["O", 0.1378, 0.6306, 0.4275], ["O", 0.4666, 0.9018, 0.8212], ["O", 0.6282, 0.7011, 0.4227], ["Al", 0.6718, 0.0235, 0.4841], ["O", 0.2844, 0.8132, 0.0535], ["Al", 0.1592, 0.1322, 0.8186], ["Al", 0.3983, 0.2711, 0.9425], ["Ti", 0.0799, 0.3817, 0.2856], ["O", 0.1068, 0.6262, 0.684], ["O", 0.1562, 0.0177, 0.1937], ["O", 0.1705, 0.4141, 0.552], ["O", 0.0675, 0.9073, 0.6069], ["O", 0.5278, 0.7196, 0.9842], ["Al", 0.0178, 0.6835, 0.3319], ["Al", 0.153, 0.852, 0.152], ["O", 0.8953, 0.0714, 0.0367], ["Al", 0.9499, 0.0171, 0.6574], ["O", 0.5259, 0.1055, 0.4912], ["Al", 0.1293, 0.3503, 0.9859], ["O", 0.6448, 0.1896, 0.1597], ["O", 0.7397, 0.3957, 0.7751], ["O", 0.1099, 0.1895, 0.9671], ["O", 0.3476, 0.2645, 0.5327], ["Al", 0.2733, 0.3288, 0.6794], ["O", 0.9145, 0.0624, 0.3153], ["O", 0.3444, 0.2265, 0.7964], ["O", 0.2636, 0.7837, 0.5513], ["Al", 0.3675, 0.1019, 0.5271], ["Al", 0.8082, 0.4194, 0.9241], ["O", 0.9945, 0.5223, 0.2691], ["O", 0.8442, 0.9693, 0.5257], ["Al", 0.3499, 0.8539, 0.6808], ["O", 0.2474, 0.0302, 0.4423], ["O", 0.4064, 0.092, 0.2408], ["O", 0.631, 0.9188, 0.6053], ["O", 0.9694, 0.3969, 0.9396], ["O", 0.571, 0.3302, 0.648], ["Al", 0.5148, 0.0774, 0.1289], ["Al", 0.3919, 0.6947, 0.0875], ["Ti", 0.8735, 0.9097, 0.3769], ["Al", 0.9086, 0.6976, 0.9182], ["Al", 0.0355, 0.5856, 0.0999], ["Al", 0.42, 0.0643, 0.818], ["O", 0.2701, 0.0322, 0.8819], ["O", 0.6967, 0.9278, 0.3539], ["O", 0.0359, 0.8494, 0.3793], ["Ti", 0.2187, 0.5757, 0.5563], ["Al", 0.5895, 0.8181, 0.2837], ["O", 0.4715, 0.7444, 0.6582], ["O", 0.7692, 0.5236, 0.5409], ["Al", 0.5879, 0.2538, 0.5092], ["O", 0.0613, 0.7246, 0.1789], ["O", 0.5142, 0.3713, 0.8783], ["O", 0.1483, 0.2242, 0.6845], ["O", 0.6793, 0.805, 0.8362], ["O", 0.5705, 0.9254, 0.1463], ["Al", 0.9407, 0.9448, 0.9084], ["Ti", 0.0446, 0.1131, 0.1043], ["O", 0.0311, 0.2579, 0.1818], ["O", 0.2898, 0.3251, 0.0396], ["O", 0.9681, 0.8073, 0.8102], ["Ti", 0.605, 0.3533, 0.2366], ["O", 0.8615, 0.7092, 0.3629], ["O", 0.5262, 0.3459, 0.3895], ["Al", 0.7441, 0.589, 0.1414], ["Ti", 0.0491, 0.5091, 0.8103], ["O", 0.7398, 0.261, 0.9395], ["O", 0.8213, 0.0015, 0.7667], ["O", 0.3527, 0.4722, 0.675], ["O", 0.2555, 0.3784, 0.2968], ["O", 0.2519, 0.8428, 0.2953], ["O", 0.358, 0.016, 0.66]]}, "structure_after_r2scan": {"lattice_angstrom": [[11.261, 0.105, 0.201], [0.105, 10.695, -0.047], [0.201, -0.047, 10.853]], "sites_fractional": [["O", 0.0098, 0.0395, 0.8068], ["O", 0.9983, 0.3135, 0.4214], ["O", 0.5457, 0.581, 0.8006], ["O", 0.4546, 0.1258, 0.9841], ["Al", 0.2506, 0.8888, 0.9193], ["Al", 0.5569, 0.7977, 0.5309], ["Al", 0.8302, 0.4857, 0.6767], ["Al", 0.7543, 0.6036, 0.4053], ["O", 0.9672, 0.1552, 0.5729], ["O", 0.0931, 0.9085, 0.003], ["O", 0.7413, 0.191, 0.4643], ["Al", 0.5388, 0.5297, 0.9573], ["Ti", 0.6713, 0.9754, 0.7712], ["O", 0.4669, 0.8547, 0.4117], ["Al", 0.6391, 0.2709, 0.8025], ["Al", 0.3068, 0.4579, 0.1416], ["Al", 0.5216, 0.7473, 0.8184], ["O", 0.837, 0.8335, 0.995], ["O", 0.1714, 0.4041, 0.8463], ["Al", 0.9003, 0.1781, 0.4301], ["O", 0.5734, 0.1185, 0.7715], ["Al", 0.7465, 0.1323, 0.0356], ["O", 0.2246, 0.8068, 0.782], ["Al", 0.4871, 0.4514, 0.7273], ["O", 0.2975, 0.6158, 0.2183], ["O", 0.8775, 0.6031, 0.0643], ["Al", 0.1641, 0.8877, 0.4704], ["Ti", 0.3549, 0.706, 0.3507], ["O", 0.6931, 0.7408, 0.1652], ["O", 0.682, 0.493, 0.0201], ["O", 0.0548, 0.6294, 0.9354], ["O", 0.8582, 0.5705, 0.8194], ["O", 0.4763, 0.4044, 0.17], ["Al", 0.0504, 0.2958, 0.5874], ["O", 0.39, 0.5466, 0.0179], ["O", 0.7142, 0.4962, 0.2722], ["O", 0.6776, 0.0089, 0.9601], ["O", 0.3607, 0.5508, 0.4462], ["O", 0.478, 0.7166, 0.2323], ["Al", 0.0858, 0.7828, 0.7194], ["Al", 0.2827, 0.0133, 0.2871], ["Al", 0.364, 0.3823, 0.416], ["O", 0.1409, 0.4717, 0.1108], ["Ti", 0.6664, 0.8419, 0.0207], ["O", 0.9711, 0.4097, 0.6786], ["O", 0.125, 0.6123, 0.429], ["O", 0.4251, 0.8873, 0.8413], ["O", 0.6315, 0.7023, 0.422], ["Al", 0.6826, 0.0248, 0.4818], ["O", 0.2935, 0.8152, 0.0561], ["Al", 0.1341, 0.1286, 0.828], ["Al", 0.3969, 0.2714, 0.9409], ["Ti", 0.0845, 0.3957, 0.2956], ["O", 0.1031, 0.6212, 0.6844], ["O", 0.1564, 0.0214, 0.1937], ["O", 0.1755, 0.4025, 0.554], ["O", 0.0692, 0.9034, 0.6087], ["O", 0.5321, 0.7158, 0.9903], ["Al", 0.0179, 0.6839, 0.3345], ["Al", 0.159, 0.851, 0.1481], ["O", 0.8939, 0.0676, 0.047], ["Al", 0.9496, 0.0145, 0.6546], ["O", 0.5389, 0.1068, 0.4856], ["Al", 0.1284, 0.3461, 0.0002], ["O", 0.6388, 0.1898, 0.1594], ["O", 0.7469, 0.385, 0.7674], ["O", 0.0979, 0.1854, 0.9805], ["O", 0.3532, 0.2575, 0.5267], ["Al", 0.277, 0.3181, 0.6758], ["O", 0.926, 0.0727, 0.3011], ["O", 0.3606, 0.2327, 0.7885], ["O", 0.2656, 0.7752, 0.5386], ["Al", 0.382, 0.0916, 0.5143], ["Al", 0.8084, 0.413, 0.9177], ["O", 0.9853, 0.5264, 0.2676], ["O", 0.8502, 0.9706, 0.5123], ["Al", 0.3423, 0.8446, 0.6739], ["O", 0.2484, 0.0325, 0.4458], ["O", 0.4023, 0.0986, 0.2476], ["O", 0.6387, 0.9177, 0.6019], ["O", 0.9653, 0.395, 0.9467], ["O", 0.5722, 0.3339, 0.6483], ["Al", 0.5085, 0.0826, 0.1294], ["Al", 0.3972, 0.6945, 0.0954], ["Ti", 0.877, 0.9083, 0.3631], ["Al", 0.9028, 0.6945, 0.9185], ["Al", 0.0293, 0.5887, 0.0991], ["Al", 0.4108, 0.0647, 0.81], ["O", 0.2584, 0.042, 0.8694], ["O", 0.7052, 0.9305, 0.3455], ["O", 0.0369, 0.8509, 0.3821], ["Ti", 0.2133, 0.5694, 0.5558], ["Al", 0.5918, 0.8214, 0.2843], ["O", 0.4717, 0.7471, 0.6575], ["O", 0.785, 0.5265, 0.5364], ["Al", 0.595, 0.258, 0.5071], ["O", 0.0651, 0.7267, 0.1803], ["O", 0.5172, 0.3695, 0.8835], ["O", 0.1508, 0.2171, 0.692], ["O", 0.6648, 0.8111, 0.8337], ["O", 0.568, 0.9291, 0.147], ["Al", 0.9536, 0.9385, 0.9282], ["Ti", 0.032, 0.1161, 0.1288], ["O", 0.0367, 0.2722, 0.1884], ["O", 0.287, 0.3215, 0.0427], ["O", 0.9577, 0.8094, 0.8099], ["Ti", 0.6039, 0.3572, 0.2325], ["O", 0.8627, 0.7176, 0.3598], ["O", 0.5291, 0.3484, 0.3886], ["Al", 0.7424, 0.5881, 0.1387], ["Ti", 0.0463, 0.4983, 0.8151], ["O", 0.7386, 0.2578, 0.9391], ["O", 0.8075, 0.0333, 0.7345], ["O", 0.3455, 0.4696, 0.678], ["O", 0.2575, 0.3799, 0.2967], ["O", 0.2517, 0.846, 0.2982], ["O", 0.3728, 0.0061, 0.6509]]}, "run_times": ["r²SCAN and HSE06 on the channel's crystal in our DFT code (8 atoms): 120 s on 16 vCPUs (Intel Xeon).", "melt and quench of the insulator on the channel with PET-MAD, 10 runs (234 atoms): 665 to 1,582 s each on 16 vCPUs (AMD EPYC, Intel Xeon).", "r²SCAN relaxation of the stack in our DFT code, 10 runs (234 atoms): 103 to 419 s each on 16 vCPUs (AMD EPYC, Intel Xeon).", "melt, quench and vibrations of the glass with PET-MAD, on its energy's gradient, 6 runs (117 atoms): 2,584 to 2,956 s each on 4 vCPUs (Intel Xeon).", "r²SCAN relaxation of the glass in our DFT code, 6 runs (117 atoms): 108 to 408 s each on 16 vCPUs (AMD EPYC, Intel Xeon).", "levels of the glass in our DFT code, once with HSE06 and twice with dielectric-dependent PBE0, 6 runs (117 atoms): 160 to 321 s each on 16 vCPUs (AMD EPYC, Intel Xeon)."]}